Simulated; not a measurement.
{"formula": "Mg6InSn2", "space_group": "Immm", "property": "Bader charges", "method": {"name": "r²SCAN, with Bader's analysis of the density", "program": "our DFT code", "known_error": "In our tests on over 100 crystals, our DFT code's and VASP's mean charges of an element differed by 0.01 e in the median, and by about 0.3 e at most, in perchlorates, where our DFT code's match a calculation with all the electrons."}, "notes": ["A Bader charge is not an oxidation state: in a salt it's usually smaller, and in an alloy it also counts how the atoms share the space.", "Our own script averages the atoms' charges, and gives any maximum of the density on a bond between two like atoms of a non-metal or metalloid to those atoms.", "Electrons between the atoms, as in an electride, count as an atom's unless the density has a maximum there.", "The values leave out spin–orbit coupling."], "structure": {"cell": {"a": 3.295, "b": 9.541, "c": 13.113}, "sites": [["Mg", "4g", 0, 0.3345, 0], ["Mg", "8l", 0, 0.3359, 0.3335], ["In", "2a", 0, 0, 0], ["Sn", "4i", 0, 0, 0.3344]], "relaxed_in": "r²SCAN", "starting_structure": "a calculated one from the Alexandria database"}, "values": {"mean_charges_e": {"Mg": 1.22, "In": -2.44, "Sn": -2.44}, "mean_basin_volumes_Å3": {"Mg": 10.3, "In": 47.8, "Sn": 48.2}}, "ground_state": {"method": "r²SCAN", "program": "our DFT code", "energy_above_hull_meV_per_atom": 131, "magnetic_order": "none"}, "run_times": {"this_property": ["Our DFT code, r²SCAN single point with Bader charges (9 atoms, 432 k-points): 24 s on 4 vCPUs (AMD EPYC)."]}}